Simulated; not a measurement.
{"formula": "La6SnP2Te3", "space_group": "C2/m", "property": "relaxed structure and formation energy", "method": {"name": "r²SCAN+rVV10", "program": "dft"}, "notes": ["A learned potential took the relaxation's first steps, and DFT finished it. No distortion of lower symmetry was looked for, except any that an order of spins or orbitals brings, so the crystal may be unstable against one.", "The values with spin–orbit coupling rest on a further run, with no atom moved. All the others leave it out.", "The hull is built from a list of measured and predicted phases of these elements, in the same method. Most of those were relaxed by a learned potential and then loosely by DFT, which in a few left the potential's cell as it was.", "The states at the Fermi level are averaged over about 0.1 eV.", "A label such as La1 counts that element's sites, in the structure's order.", "The formation energy is relative to double hcp La, grey Sn, black P (measured enthalpies usually start from red P or else from white P, which lies higher) and trigonal Te.", "Our list of phases has no other structure of this formula, so none was compared."], "values": {"formation_energy_eV_per_atom": -1.735, "energy_above_hull_meV_per_atom": 21, "cohesive_energy_eV_per_atom": 5.36, "band_gap_eV": 0.0, "states_at_fermi_level_per_eV_per_atom": 0.41, "unenhanced_sommerfeld_coefficient_mJ_per_K2_per_mol_of_atoms": 0.98, "density_g_per_cm3": 6.04, "volume_Å3_per_atom": 31.99, "magnetic_order": "none", "formation_energy_with_spin_orbit_eV_per_atom": -1.734, "band_gap_with_spin_orbit_eV": 0.0, "states_at_fermi_level_with_spin_orbit_per_eV_per_atom": 0.42, "dimensions_of_bonding": 3, "is_polar": false, "nearest_neighbours_Å": {"La–P": 2.98, "La–Sn": 3.14, "La–Te": 3.22}, "neighbours": {"La1": "2 P at 3.04 Å, 1 Sn at 3.17 Å and 3 Te (1 at 3.23 and 2 at 3.33 Å)", "La2": "3 P (1 at 2.98 and 2 at 3.03 Å) and 3 Te (2 at 3.32 and 1 at 3.33 Å) [LaP₃Te₃ octahedron, angles 83 to 95°]", "La3": "1 P at 3.05 Å, 2 Sn at 3.14 Å and 3 Te (2 at 3.22 and 1 at 3.31 Å) [LaPTe₃, with angles of 85, 88, 93 and 178°]", "Sn": "6 La (4 at 3.14 and 2 at 3.17 Å) [octahedron, angles 85 to 95°]", "P": "6 La at 2.98 to 3.05 Å", "Te1": "6 La (4 at 3.22 and 2 at 3.33 Å)", "Te2": "6 La at 3.23 to 3.33 Å"}, "lowest_mixture_of_other_formulas": [{"formula": "La2PTe", "space_group": "R-3m", "share_of_atoms": 0.667, "formation_energy_eV_per_atom": -1.913, "structure_is_from": "Alexandria"}, {"formula": "La3SnTe2", "space_group": "C2/c", "share_of_atoms": 0.25, "formation_energy_eV_per_atom": -1.605, "structure_is_from": "Alexandria"}, {"formula": "LaSn", "space_group": "Cmcm", "share_of_atoms": 0.083, "formation_energy_eV_per_atom": -0.943, "structure_is_from": "the Materials Project"}], "energy_above_that_mixture_meV_per_atom": 21}, "structure": {"cell": {"a": 19.666, "b": 4.45, "c": 9.065, "beta": 104.6}, "sites": [["La", "4i", 0.1663, 0, 0.106], ["La", "4i", 0.1742, 0, 0.5657], ["La", "4i", 0.4909, 0, 0.7506], ["Sn", "2a", 0, 0, 0], ["P", "4i", 0.3307, 0, 0.6631], ["Te", "2c", 0, 0, 0.5], ["Te", "4i", 0.3356, 0, 0.1688]], "relaxed_in": "r²SCAN+rVV10", "before_relaxation": {"source": "a calculated one from the Alexandria database", "space_group": "C2/m", "cell": {"a": 19.713, "b": 4.457, "c": 9.083, "beta": 104.56}, "sites": [["La", "4i", 0.1671, 0, 0.1076], ["La", "4i", 0.1746, 0, 0.5655], ["La", "4i", 0.4901, 0, 0.749], ["Sn", "2a", 0, 0, 0], ["P", "4i", 0.3306, 0, 0.6629], ["Te", "2c", 0, 0, 0.5], ["Te", "4i", 0.3361, 0, 0.1685]]}}, "notes_on_the_results": {"notes": ["Through its 2 P and 3 Te, La1 shares edges with 8 La, and corners with 9 La (La–P/Te–La 89 to 179°). Through its 3 P and 3 Te, La2 shares edges with 12 La, and corners with 6 La (La–P/Te–La 176 to 180°). Through its 1 P and 3 Te, La3 shares edges with 5 La, and corners with 10 La (La–P/Te–La 88 to 180°). That count leaves out Sn.", "No lower state came from starting with parallel spins."], "on_the_method": {"known_error": "On compounds with a large volume per atom in our tests, it missed measured formation enthalpies by 0.06 eV per atom and volumes by 1.7% on average. Its competing phases and elements may have used any of our builds. Put on one zero, their energies agreed within 0.13 meV per atom in nine of ten, but about one magnetic run in fifty ended in another state."}}, "run_times": {"relaxation_and_ground_state": ["The learned potential PET-MAD, first guess at the structure, which DFT may not use (12 atoms): 12 s on 4 vCPUs (AMD EPYC).", "r²SCAN+rVV10 single point (12 atoms, 24 k-points, spin-polarised): 23 s on 4 vCPUs (AMD EPYC).", "r²SCAN+rVV10 single point, 4 runs (12 atoms): from 8 s (96 k-points, light settings) to 17 s (270 k-points) on 16 vCPUs (AMD EPYC), summing to 55 s.", "r²SCAN+rVV10 relaxation (12 atoms, 108 k-points, 4 steps): 17 s on 16 vCPUs (AMD EPYC).", "r²SCAN+rVV10 single point with band energies (12 atoms, 135 k-points, bands at 196 k-points): 22 s on 16 vCPUs (AMD EPYC).", "r²SCAN+rVV10 single point with density of states (12 atoms, 80 k-points, 640-point k-mesh for the density of states): 24 s on 16 vCPUs (AMD EPYC).", "r²SCAN+rVV10+SOC single point with density of states (12 atoms, 80 k-points, 640-point k-mesh for the density of states): 2.4 min on 16 vCPUs (AMD EPYC).", "Together these used 72 vCPU-minutes."]}}